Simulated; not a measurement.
{"material": "amorphous SiO₂/largely crystalline HfO₂ with an oxide layer of 75% Nb and 25% Dy", "family": "dipole layers between amorphous silica and largely crystalline hafnia", "design": {"dopant": "Dy", "codopant": "Nb", "share": 75}, "added_cations_1e14_per_cm2": {"Dy": 1.81, "Nb": 5.44}, "method": "Learned potentials made this structure. NEP89 quenched the two films, and PET-MAD relaxed them, and then, with every mass set to 25 u, melted the middle of the stack at 5000 K, held it at 3200 K for 4.5 ps, cooled it to 1400 K in 9 ps and then to 100 K, and relaxed it. r²SCAN in our DFT code at 500 eV (PAW, Γ point, dipole correction) then relaxed it for up to 12 steps, towards 0.12 eV/Å. Atoms tagged 0 stayed where the potentials put them, and those tagged 2 moved as one body. The undoped stacks' and crystalline oxides' values were calculated beforehand in our DFT code, with the same PAW files. A threshold shift is the vacuum step of a blank, which is the same stack with a layer of HfO₂, less this stack's. The learned potential is poor for open 4f shells, so it melted Y in place of Dy, and only the DFT relaxation tells the two apart. There Dy is trivalent, with its 4f electrons held in the core, so their levels are left out of the gap.", "check_against_measurements": "This method missed its check: for six elements, differences between mean shifts were 0.32 V off, where 0.25 was allowed and predicting no change gives 0.44. That supports a large change's direction, and not its size. The other quantities are unchecked. Measured with Dy alone, in other stacks: about −0.25 V from a 1 nm cap, of which an unknown share reached the interface (Van Elshocht et al., Journal of Vacuum Science and Technology B 27, 209, 2009). No measured shift was compared for Nb.", "limits": "There is no silicon channel, gate metal or fixed charge, and the layer was put at the interface by hand. The potentials have no explicit long-range electrostatics. PET-MAD's energies favour large dipoles more than r²SCAN's do, so it probably exaggerates differences between layers. The slab's free faces can set its gap. The melt's height is fixed by an assumed volume for each oxide, which the added thickness mostly repeats.", "note": "This is one small glass. Its step scatters from glass to glass by 0.6 to 1.2 V, depending on the layer, so only the mean of many is a prediction. A state's shares are as our DFT code divides it among the atoms, and another division would give other shares.", "caution": "Some of these results are doubtful; see the notes after them.", "zero_of_the_shifts": "The blank only adds HfO₂ to HfO₂, which should shift nothing, yet its vacuum step lies 0.26 ± 0.05 V from that of the stack with no layer, for an unknown cause. So the zero of these shifts is unsure by about that much, and those from the blank were mostly more negative than the measured ones. This layer's mean shift is negative from the blank and positive from the stack with no layer, so the calculation doesn't show which way it moves a threshold.", "threshold_shift_of_all_cells_V": {"mean": -0.151, "standard_error": 0.07, "cells": 128, "mean_from_the_stack_with_no_layer": 0.113}, "r2SCAN": {"vacuum_step_hafnia_less_silica_eV": -1.946, "slab_gap_eV": 3.042, "highest_filled_state_shares": {"O": 0.95, "Si": 0.0, "Hf": 0.04, "Nb": 0.01, "Dy": 0.0}, "lowest_empty_state_shares": {"O": 0.32, "Si": 0.0, "Hf": 0.05, "Nb": 0.63, "Dy": 0.0}, "threshold_shift_V": 0.97, "largest_force_left_eV_per_angstrom": 0.292, "dopants": {"Dy": {"effective_coordination_number": 5.12, "oxygen_bond_angstrom": 2.23, "share_of_its_oxygens_on_Si": 0.36, "share_of_its_oxygens_on_Hf": 0.55}, "Nb": {"effective_coordination_number": 5.58, "oxygen_bond_angstrom": 1.985, "share_of_its_oxygens_on_Si": 0.1, "share_of_its_oxygens_on_Hf": 0.8}}, "Si_O_Si_bridges": 44, "oxygens_on_one_Si": 8, "O_O_bonds": 0}, "structure_from_the_learned_potentials": {"cell_angstrom": [10.5, 10.5, 30.0], "elements": "O O O O O O Si O Si Si Si O O O O O Si Si Si O O O O O O Si Si Si O O O Si O O O O Si O O O O Si O O O O Si Si O O Si Si O O Si O O O O O Si Si Si Si O O O Si O O O Si O O Hf O O Hf O Hf O O O Hf O Hf O O O O Hf O Hf Hf Hf Hf O O O O O O Hf O O O Hf O Hf O O O O Hf O O Hf Hf O O O Hf O O Hf O Hf O O O Hf Hf O O O Hf Hf O O O O Hf O O O O O Nb O O O O Nb O O Dy Nb Nb O O O Nb O O O O O O Dy Nb", "tags": "10111001101101000101001001100010000101111001000010001111001111100101010121112212222122111221211121121122211112112222121221122112211122122111222111111111111111111111111111", "positions_angstrom": [[8.205, 2.624, 10.016], [5.072, 6.774, 6.583], [6.195, 5.246, 9.328], [7.812, 4.584, 11.715], [0.6, 8.469, 12.08], [7.881, 7.636, 6.246], [1.552, 8.604, 6.588], [6.555, 9.087, 13.229], [4.592, 5.501, 9.715], [4.148, 9.952, 6.421], [6.743, 2.971, 13.959], [4.964, 7.038, 10.237], [2.979, 3.093, 6.49], [3.469, 2.421, 12.26], [3.766, 5.393, 8.313], [9.77, 1.144, 8.677], [4.413, 2.364, 6.722], [5.028, 9.252, 13.613], [8.202, 1.289, 9.081], [3.996, 4.668, 10.973], [1.189, 4.68, 8.072], [5.832, 3.13, 6.414], [0.613, 3.009, 19.175], [2.469, 7.542, 7.453], [9.342, 5.638, 5.525], [0.792, 6.954, 11.611], [3.352, 0.82, 11.935], [9.357, 4.074, 5.971], [6.7, 7.83, 8.437], [0.802, 9.751, 7.452], [1.045, 6.625, 10.023], [0.252, 5.694, 8.933], [4.373, 0.968, 5.873], [9.897, 6.681, 7.932], [2.63, 5.498, 5.99], [7.832, 6.931, 10.614], [3.447, 0.871, 8.875], [7.509, 2.233, 12.648], [0.672, 9.945, 10.07], [5.772, 2.88, 10.925], [9.92, 6.192, 12.072], [7.42, 2.819, 6.694], [1.883, 1.278, 8.691], [3.494, 5.461, 14.111], [0.444, 3.66, 5.883], [4.423, 2.023, 8.31], [1.805, 4.212, 6.615], [0.62, 0.262, 8.691], [4.768, 9.796, 15.145], [3.784, 10.035, 8.013], [9.432, 7.019, 6.392], [6.34, 7.835, 6.86], [6.106, 1.753, 14.789], [9.598, 4.974, 9.822], [6.515, 6.844, 9.679], [2.093, 6.474, 12.392], [8.34, 2.939, 5.285], [7.462, 1.465, 7.627], [4.114, 7.976, 13.24], [3.754, 0.563, 10.406], [4.622, 3.492, 11.908], [8.796, 5.672, 11.044], [2.955, 6.94, 13.669], [3.541, 6.37, 7.038], [8.438, 3.956, 7.369], [7.567, 0.119, 9.959], [2.795, 9.296, 5.716], [7.339, 3.125, 11.232], [5.598, 9.187, 6.296], [1.878, 0.298, 12.282], [0.24, 7.899, 5.849], [0.562, 10.029, 11.686], [7.749, 3.006, 22.696], [5.815, 2.948, 19.277], [2.09, 6.463, 20.656], [0.982, 4.825, 20.618], [7.748, 10.007, 22.697], [3.91, 1.252, 23.194], [8.89, 8.224, 21.017], [1.245, 6.501, 24.289], [7.792, 1.254, 24.654], [10.277, 6.503, 22.895], [10.276, 3.003, 22.897], [2.099, 3.043, 20.636], [2.54, 4.752, 24.665], [1.245, 3.001, 24.289], [3.509, 8.34, 20.861], [5.512, 9.744, 19.459], [8.7, 2.66, 18.994], [7.792, 4.754, 24.652], [6.499, 3.001, 24.283], [5.663, 6.654, 19.282], [9.162, 4.752, 23.181], [4.812, 4.726, 19.462], [7.406, 2.974, 20.566], [7.293, 6.677, 20.615], [0.099, 1.252, 24.71], [0.225, 8.571, 17.099], [8.679, 10.173, 19.109], [5.353, 1.251, 24.715], [3.11, 10.281, 18.934], [7.964, 7.478, 18.781], [1.245, 10.001, 24.29], [0.098, 4.753, 24.711], [2.499, 6.505, 22.708], [0.161, 6.353, 18.596], [1.619, 10.038, 17.395], [0.6, 9.957, 19.212], [4.806, 1.185, 19.47], [10.275, 10.002, 22.898], [5.486, 8.221, 17.392], [5.391, 4.91, 17.469], [5.023, 10.002, 22.902], [6.499, 6.501, 24.283], [2.54, 1.255, 24.666], [5.352, 8.251, 24.714], [8.924, 4.993, 16.001], [9.162, 1.252, 23.182], [3.305, 6.377, 19.108], [2.497, 3.006, 22.706], [7.75, 6.506, 22.696], [1.238, 6.875, 16.51], [0.389, 1.178, 17.514], [2.54, 8.254, 24.663], [3.912, 8.252, 23.192], [6.338, 4.796, 20.826], [7.26, 9.837, 20.635], [5.352, 4.752, 24.714], [7.791, 8.253, 24.651], [5.49, 3.828, 13.28], [2.066, 9.931, 20.68], [9.815, 8.276, 19.13], [0.098, 8.251, 24.711], [5.023, 3.002, 22.902], [2.802, 8.271, 17.554], [6.499, 10.001, 24.284], [9.163, 8.252, 23.181], [2.657, 0.862, 16.22], [0.957, 8.091, 20.589], [2.566, 5.216, 16.72], [5.024, 6.501, 22.9], [3.91, 4.751, 23.193], [2.497, 10.008, 22.707], [3.258, 2.998, 18.947], [8.242, 5.029, 17.989], [10.395, 4.051, 17.085], [3.924, 3.047, 15.778], [4.246, 8.247, 18.837], [10.448, 6.018, 15.355], [8.919, 1.335, 21.089], [6.365, 1.171, 20.847], [5.226, 1.012, 17.433], [9.977, 1.215, 19.407], [4.497, 0.087, 12.787], [7.754, 3.872, 14.803], [1.819, 2.914, 17.146], [4.581, 1.07, 15.795], [9.867, 4.575, 19.003], [6.336, 8.208, 21.282], [7.915, 6.722, 16.099], [2.165, 7.581, 14.921], [6.5, 6.63, 17.268], [9.735, 0.169, 12.255], [3.532, 1.269, 21.071], [5.414, 6.38, 15.609], [8.864, 4.744, 20.723], [0.988, 1.247, 20.777], [3.532, 4.662, 21.088], [7.678, 10.461, 12.069], [4.188, 4.951, 15.788]]}, "structure_after_r2SCAN": {"cell_angstrom": [10.5, 10.5, 30.0], "elements": "O O O O O O Si O Si Si Si O O O O O Si Si Si O O O O O O Si Si Si O O O Si O O O O Si O O O O Si O O O O Si Si O O Si Si O O Si O O O O O Si Si Si Si O O O Si O O O Si O O Hf O O Hf O Hf O O O Hf O Hf O O O O Hf O Hf Hf Hf Hf O O O O O O Hf O O O Hf O Hf O O O O Hf O O Hf Hf O O O Hf O O Hf O Hf O O O Hf Hf O O O Hf Hf O O O O Hf O O O O O Nb O O O O Nb O O Dy Nb Nb O O O Nb O O O O O O Dy Nb", "tags": "10111001101101000101001001100010000101111001000010001111001111100101010121112212222122111221211121121122211112112222121221122112211122122111222111111111111111111111111111", "positions_angstrom": [[8.234, 2.658, 9.955], [5.072, 6.774, 6.583], [6.187, 5.231, 9.328], [7.919, 4.55, 11.773], [1.214, 8.405, 11.978], [7.881, 7.636, 6.246], [1.552, 8.604, 6.588], [6.26, 8.863, 12.688], [4.586, 5.457, 9.728], [4.148, 9.952, 6.421], [6.819, 2.53, 13.928], [4.913, 7.012, 10.21], [2.979, 3.093, 6.49], [3.551, 2.325, 12.296], [3.766, 5.393, 8.313], [9.77, 1.144, 8.677], [4.413, 2.364, 6.722], [4.839, 8.901, 13.356], [8.202, 1.289, 9.081], [4.081, 4.612, 11.036], [1.189, 4.68, 8.072], [5.832, 3.13, 6.414], [0.815, 2.268, 19.147], [2.469, 7.542, 7.453], [9.342, 5.638, 5.525], [0.901, 6.883, 11.589], [3.227, 0.77, 11.929], [9.357, 4.074, 5.971], [6.7, 7.83, 8.437], [0.802, 9.751, 7.452], [1.137, 6.552, 10.004], [0.252, 5.694, 8.933], [4.373, 0.968, 5.873], [9.897, 6.681, 7.932], [2.63, 5.498, 5.99], [7.752, 6.926, 10.637], [3.447, 0.871, 8.875], [7.644, 2.076, 12.545], [0.572, 9.873, 10.027], [5.858, 2.871, 10.971], [9.884, 6.455, 11.994], [7.42, 2.819, 6.694], [1.883, 1.278, 8.691], [3.556, 5.068, 14.064], [0.444, 3.66, 5.883], [4.423, 2.023, 8.31], [1.805, 4.212, 6.615], [0.62, 0.262, 8.691], [4.935, 9.22, 14.964], [3.784, 10.035, 8.013], [9.432, 7.019, 6.392], [6.34, 7.835, 6.86], [6.217, 1.149, 14.495], [9.592, 5.026, 9.851], [6.469, 6.84, 9.672], [1.915, 6.044, 12.485], [8.34, 2.939, 5.285], [7.462, 1.465, 7.627], [3.976, 7.568, 13.111], [3.744, 0.537, 10.42], [4.694, 3.406, 11.965], [8.783, 5.735, 11.065], [2.898, 6.512, 13.671], [3.541, 6.37, 7.038], [8.438, 3.956, 7.369], [7.578, 0.13, 9.968], [2.795, 9.296, 5.716], [7.436, 3.108, 11.233], [5.598, 9.187, 6.296], [1.647, 0.53, 12.111], [0.24, 7.899, 5.849], [0.597, 9.867, 11.644], [7.904, 2.262, 22.656], [6.0, 2.228, 19.199], [2.255, 5.728, 20.62], [1.136, 4.094, 20.578], [7.904, 9.264, 22.656], [4.066, 0.509, 23.153], [9.055, 7.494, 20.99], [1.4, 5.758, 24.248], [7.948, 0.511, 24.613], [10.432, 5.76, 22.854], [10.431, 2.26, 22.856], [2.289, 2.303, 20.594], [2.695, 4.008, 24.624], [1.401, 2.258, 24.249], [3.686, 7.609, 20.812], [5.694, 9.018, 19.375], [8.901, 1.957, 18.975], [7.948, 4.01, 24.611], [6.655, 2.257, 24.243], [5.832, 5.924, 19.204], [9.318, 4.009, 23.14], [4.964, 3.992, 19.379], [7.569, 2.245, 20.513], [7.459, 5.943, 20.567], [0.254, 0.508, 24.669], [0.381, 7.856, 17.119], [8.879, 9.455, 19.077], [5.508, 0.507, 24.674], [3.284, 9.601, 18.874], [8.116, 6.807, 18.775], [1.401, 9.257, 24.249], [0.254, 4.01, 24.67], [2.654, 5.762, 22.667], [0.335, 5.621, 18.562], [1.793, 9.329, 17.339], [0.797, 9.231, 19.183], [4.986, 0.461, 19.376], [10.43, 9.258, 22.857], [5.63, 7.497, 17.309], [5.46, 4.233, 17.368], [5.179, 9.258, 22.861], [6.654, 5.757, 24.242], [2.695, 0.512, 24.625], [5.507, 7.507, 24.674], [9.104, 4.303, 16.041], [9.318, 0.509, 23.141], [3.468, 5.628, 19.077], [2.653, 2.263, 22.666], [7.905, 5.762, 22.656], [1.393, 6.151, 16.533], [0.581, 0.46, 17.494], [2.696, 7.511, 24.622], [4.067, 7.508, 23.151], [6.492, 4.07, 20.755], [7.434, 9.09, 20.583], [5.508, 4.008, 24.674], [7.947, 7.51, 24.61], [5.576, 3.527, 13.411], [2.26, 9.204, 20.629], [9.998, 7.56, 19.094], [0.253, 7.507, 24.671], [5.179, 2.258, 22.861], [2.957, 7.54, 17.589], [6.655, 9.257, 24.243], [9.318, 7.508, 23.14], [2.836, 0.179, 16.176], [1.136, 7.359, 20.561], [2.753, 4.525, 16.617], [5.179, 5.757, 22.859], [4.066, 4.008, 23.152], [2.653, 9.264, 22.666], [3.434, 2.269, 18.884], [8.394, 4.335, 18.006], [10.56, 3.324, 17.097], [4.047, 2.388, 15.603], [4.438, 7.508, 18.8], [10.632, 5.292, 15.355], [9.081, 0.592, 21.048], [6.534, 0.433, 20.761], [5.394, 0.362, 17.301], [10.177, 0.479, 19.387], [4.036, -0.214, 12.918], [7.831, 3.258, 14.913], [2.006, 2.212, 17.086], [4.725, 0.459, 15.665], [10.06, 3.831, 19.013], [6.489, 7.469, 21.23], [8.127, 6.05, 16.118], [2.211, 7.108, 15.004], [6.658, 5.919, 17.201], [9.695, -0.439, 12.354], [3.716, 0.54, 21.01], [5.671, 5.652, 15.494], [9.028, 4.006, 20.714], [1.157, 0.51, 20.764], [3.7, 3.915, 21.037], [7.664, 10.26, 12.033], [4.36, 4.301, 15.606]]}, "notes_on_the_results": {"known_limit": "Where our DFT code holds a lanthanide's 4f shell in the core, it uses pslibrary's PAW files with an added f projector. That projector was set by agreement with VASP, so a repeat in VASP isn't wholly independent. "}, "run_times": ["melt and quench of 2 cells with the learned potential PET-MAD, 64 runs (170 atoms): 2,602 to 6,623 s each on 4 vCPUs (AMD EPYC, Intel Xeon).", "r²SCAN relaxation in our DFT code, 128 runs (170 atoms): 112 to 731 s each on 16 vCPUs (AMD EPYC, Intel Xeon).", "HSE06 single point in our DFT code, 4 runs (170 atoms): 587 to 910 s each on 16 vCPUs (AMD EPYC, Intel Xeon)."]}